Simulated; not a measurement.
{"material": "Cd(0001) on HfSiO₄(101) (zircon structure)", "family": "metal films on oxides and halides", "design": {"metal": "Cd(0001)", "substrate": "HfSiO4(101)"}, "interface": "Cd(0001) on HfSiO₄(101) (zircon structure)", "metal_structure": "hcp", "model": "A clean film on a clean face, at 0 K. It is strained to a common cell with at least six of its atoms to a layer, and never to a smaller one or a multiple of that, even where the two lattices match, so it usually meets the face at many different sites. The work of adhesion is the work to part them, or twice the metal's surface energy if that is less. The contact angle follows from it by the Young–Dupré equation.", "method": "r²SCAN+rVV10 with PAW at 450 eV, in the DFT code. The learned potential PET-MAD searched for the face's reconstruction and the film's placing, and DFT relaxed the lowest that it found, with the ceramic's lower half held and the film's outer layers rigid. There is no dipole correction. The metal's surface energy is for the film's own strain, by r²SCAN+rVV10, with its own PAW datasets and a smooth cutoff centred on 390 eV. The crystal was strained in the plane as the film is, and its planes' spacing was relaxed. A slab of eight such planes, with one cell in the plane and so no room to reconstruct, was relaxed along its normal, and counted from that crystal. Left free, its planes had moved sideways by under 0.5 Å. With no strain that method gives 0.46 J/m², against 0.46 at 450 eV in the DFT code. Each material's crystal, the ceramic's surface energy and an insulator's band edges were calculated once beforehand, and aren't among this design's timed runs. The crystals and edges are from the DFT code, and a surface energy whose method isn't given above is from the DFT code.", "check_against_measurements": {"summary": "The work of adhesion was compared with published wetting, mostly read at second hand (Harding 1970, Ogino 1973, Li 1992, Gladkikh 2015, and others). Nearly all is of liquid drops, whose works were divided by 0.78, the median ratio of the liquids' measured tensions to the calculated surface energies. On 46 pairs, changes were 0.73 J/m² off, against 0.84 for predicting none, but changes of substrate alone were no better than predicting none, and Fe, Co and Ni on silica came out about 1 J/m² too low. So the least change is supported only for a change of metal. A single contact angle, fitted to all pairs, does better, at 0.60. Pairs that reacted in the laboratory were left out, though some are allowed here, such as Ti on MgO. The angle was not scored, and the height and the barrier are unchecked. Three pairs that were found later, on Y₂O₃ and BaTiO₃, were missed by 0.4 to 0.6 J/m², and leave those figures nearly as they are. Only 16 of the listed crystals were compared, so the rest are unchecked, as are films of Sb, Bi and compounds.", "properties": {"work of adhesion": {"bar": "missed, with an error in a change of 0.73 J/m² where at most 0.45 was allowed, and 73% of signs right where 80% were needed", "least_change_taken_as_resolved": "0.8 J/m²"}}, "failed": {"a work of adhesion's change between two substrates": "an error in a change of 0.68 J/m², against a bar of 0.45 and 0.60 for predicting no change"}}, "caution": "Some of these results are doubtful; see the notes after them.", "work_of_adhesion_J_per_m2": 0.81, "work_to_part_J_per_m2": 0.81, "work_to_part_before_sides_relax_J_per_m2": 1.36, "work_to_part_by_PET_MAD_J_per_m2": 0.57, "given_back_as_sides_relax_J_per_m2": {"film": 0.33, "ceramic": 0.22}, "contact_angle_degrees": 57, "metal_surface_energy_J_per_m2": 0.53, "ceramic_surface_energy_mean_of_both_faces_J_per_m2": 2.01, "first_layer_above_highest_ceramic_atom_angstrom": 2.5, "first_layer_to_nearest_ceramic_atom": {"Cd–Hf": {"least_angstrom": 3.01, "mean_angstrom": 3.45, "film_atoms": 14, "film_atoms_near_the_least": 5, "near_means_within_angstrom": 0.35}, "Cd–O": {"least_angstrom": 2.33, "mean_angstrom": 3.05, "film_atoms": 14, "film_atoms_near_the_least": 4, "near_means_within_angstrom": 0.35}, "Cd–Si": {"least_angstrom": 3.14, "mean_angstrom": 3.92, "film_atoms": 14, "film_atoms_near_the_least": 4, "near_means_within_angstrom": 0.35}}, "in_the_top_angstrom_of_a_cell_of_the_bare_face": "4 O, 1 Hf and 1 Si", "area_angstrom2": 116.5, "film_principal_strains": [0.0625, 0.0261], "angle_as_laid_between_film_shortest_in_plane_bond_and_face_shortest_repeat_degrees": 0.0, "k_mesh": [3, 3, 1], "electron_barrier_with_HSE06_edges_eV": 3.13, "ceramic_HSE06_gap_on_its_mesh_eV": 7.3, "barrier_range_over_the_middle_atoms_eV": 0.8, "barrier_definition": "The bulk's HSE06 conduction edge, lined up on the electrostatic potential at the slab's middle atoms, less the slab's r²SCAN+rVV10 Fermi level. The range is the span of those atoms' line-ups. That span is between single sites of a thin, relaxed slab, and isn't the mean's error. In 173 test designs the innermost atoms alone moved the mean by at most about 0.25 eV.", "bulk_HSE06_and_r2SCAN_edges_seconds_on_16_CPUs": 36, "structure_relaxed_by_PET_MAD": {"cell_angstrom": [[2.295, 10.556, 0.0], [-11.037, 0.0, 0.0], [0.0, 0.0, 29.144]], "elements": ["Hf", "Hf", "Hf", "Hf", "O", "O", "O", "O", "O", "O", "O", "O", "O", "O", "O", "O", "O", "O", "O", "O", "Si", "Si", "Si", "Si", "Si", "Si", "Si", "Si", "O", "O", "O", "O", "O", "O", "O", "O", "O", "O", "O", "O", "O", "O", "O", "O", "Hf", "Hf", "Hf", "Hf", "Hf", "Hf", "Hf", "Hf", "O", "O", "O", "O", "O", "O", "O", "O", "O", "O", "O", "O", "O", "O", "O", "O", "Si", "Si", "Si", "Si", "Si", "Si", "Si", "Si", "O", "O", "O", "O", "O", "O", "O", "O", "O", "O", "O", "O", "O", "O", "O", "O", "Hf", "Hf", "Hf", "Hf", "Cd", "Cd", "Cd", "Cd", "Cd", "Cd", "Cd", "Cd", "Cd", "Cd", "Cd", "Cd", "Cd", "Cd", "Cd", "Cd", "Cd", "Cd", "Cd", "Cd", "Cd", "Cd", "Cd", "Cd", "Cd", "Cd", "Cd", "Cd", "Cd", "Cd", "Cd", "Cd", "Cd", "Cd", "Cd", "Cd", "Cd", "Cd", "Cd", "Cd", "Cd", "Cd", "Cd", "Cd", "Cd", "Cd", "Cd", "Cd", "Cd", "Cd", "Cd", "Cd", "Cd", "Cd", "Cd", "Cd"], "positions_angstrom": [[-4.731, 1.461, 5.626], [-6.343, 6.739, 5.626], [-10.25, 1.461, 5.626], [-0.824, 6.739, 5.626], [-3.746, 3.197, 5.501], [-5.358, 8.475, 5.501], [-9.265, 3.197, 5.501], [0.16, 8.475, 5.501], [-2.197, 5.29, 5.5], [-6.104, 0.012, 5.5], [-7.715, 5.29, 5.5], [-0.586, 0.012, 5.5], [-0.836, 2.662, 5.895], [-2.447, 7.94, 5.895], [-6.354, 2.662, 5.895], [-7.966, 7.94, 5.895], [-3.176, 0.309, 6.289], [-4.787, 5.587, 6.289], [-8.694, 0.309, 6.289], [0.731, 5.587, 6.289], [-3.445, 4.594, 6.246], [-5.057, 9.872, 6.246], [-8.964, 4.594, 6.246], [0.462, 9.872, 6.246], [-6.298, 2.62, 7.476], [-7.91, 7.898, 7.476], [-0.78, 2.62, 7.476], [-2.392, 7.898, 7.476], [-4.963, 1.631, 7.64], [-6.574, 6.909, 7.64], [-10.481, 1.631, 7.64], [-1.056, 6.909, 7.64], [-3.328, 4.507, 7.919], [-4.939, 9.785, 7.919], [-8.846, 4.507, 7.919], [0.579, 9.785, 7.919], [-2.049, 2.039, 8.279], [-3.66, 7.317, 8.279], [-7.567, 2.039, 8.279], [-9.179, 7.317, 8.279], [-6.113, 4.003, 8.279], [-7.724, 9.281, 8.279], [-0.594, 4.003, 8.279], [-2.206, 9.281, 8.279], [-3.455, 0.515, 8.593], [-5.066, 5.793, 8.593], [-8.973, 0.515, 8.593], [0.452, 5.793, 8.593], [-2.37, 3.802, 9.63], [-3.983, 9.077, 9.629], [-7.894, 3.799, 9.626], [1.535, 9.074, 9.632], [-5.216, 0.3, 10.021], [-6.826, 5.575, 10.023], [-10.737, 0.292, 10.04], [-1.306, 5.572, 10.055], [-3.756, 2.266, 10.03], [-5.366, 7.541, 10.04], [-9.278, 2.257, 10.039], [0.153, 7.534, 10.037], [-4.062, 5.054, 10.336], [-5.674, 10.335, 10.326], [-9.588, 5.046, 10.314], [-0.179, 10.309, 10.337], [-0.878, 2.684, 10.692], [-2.478, 7.974, 10.692], [-6.394, 2.695, 10.675], [-8.001, 7.971, 10.685], [-5.076, 1.717, 10.78], [-6.685, 6.988, 10.797], [-10.59, 1.707, 10.807], [-1.16, 6.995, 10.809], [-3.974, 4.991, 11.982], [-5.586, 10.265, 11.97], [-9.494, 4.978, 11.956], [-0.071, 10.246, 11.98], [-2.666, 4.013, 12.076], [-4.26, 9.307, 12.05], [-8.174, 4.013, 12.024], [1.241, 9.273, 12.053], [-5.017, 1.661, 12.39], [-6.628, 6.922, 12.407], [-10.53, 1.658, 12.422], [-1.092, 6.976, 12.428], [-5.274, 4.371, 12.722], [-6.871, 9.632, 12.708], [0.249, 4.36, 12.699], [-1.356, 9.654, 12.787], [-2.163, 1.123, 12.7], [-3.771, 6.405, 12.738], [-7.686, 1.132, 12.72], [-9.296, 6.408, 12.684], [-1.146, 2.89, 12.788], [-2.777, 8.163, 12.795], [-6.665, 2.888, 12.773], [-8.259, 8.175, 12.79], [-6.248, 17.351, 15.816], [-7.2, 11.66, 14.429], [-9.168, 9.767, 15.619], [-11.058, 6.332, 14.336], [-8.251, 14.324, 15.724], [-10.568, 12.638, 15.846], [-12.754, 11.423, 14.294], [-14.284, 8.368, 15.83], [-11.197, 15.995, 15.636], [-13.4, 13.95, 15.674], [-15.303, 11.255, 15.712], [-6.243, 8.83, 15.64], [-14.497, 16.67, 14.429], [-5.349, 14.242, 15.701], [-8.135, 8.502, 18.367], [-6.92, 13.705, 18.292], [-9.049, 11.452, 18.228], [-11.242, 9.276, 17.584], [-7.906, 16.811, 18.212], [-9.925, 14.545, 18.298], [-12.06, 12.274, 18.324], [-14.048, 10.059, 18.305], [-10.76, 17.595, 18.255], [-12.895, 15.416, 18.175], [-14.98, 13.049, 18.276], [-6.116, 10.787, 18.052], [-16.132, 7.744, 18.257], [-4.819, 16.05, 18.159], [-6.202, 17.291, 20.858], [-7.35, 12.014, 20.858], [-9.418, 9.752, 20.858], [-11.487, 7.49, 20.858], [-8.271, 15.029, 20.858], [-10.339, 12.768, 20.858], [-12.408, 10.506, 20.858], [-14.476, 8.244, 20.858], [-11.26, 15.783, 20.858], [-13.329, 13.522, 20.858], [-15.397, 11.26, 20.858], [-6.429, 8.998, 20.858], [-14.25, 16.537, 20.858], [-5.281, 14.275, 20.858], [-8.115, 8.495, 23.644], [-6.967, 13.773, 23.644], [-9.036, 11.511, 23.644], [-11.104, 9.249, 23.644], [-7.888, 16.789, 23.644], [-9.957, 14.527, 23.644], [-12.025, 12.265, 23.644], [-14.094, 10.003, 23.644], [-10.878, 17.543, 23.644], [-12.946, 15.281, 23.644], [-15.015, 13.019, 23.644], [-6.047, 10.757, 23.644], [-16.163, 7.741, 23.644], [-4.899, 16.035, 23.644]]}, "structure_relaxed_by_DFT": {"cell_angstrom": [[2.295, 10.556, 0.0], [-11.037, 0.0, 0.0], [0.0, 0.0, 29.144]], "elements": ["Hf", "Hf", "Hf", "Hf", "O", "O", "O", "O", "O", "O", "O", "O", "O", "O", "O", "O", "O", "O", "O", "O", "Si", "Si", "Si", "Si", "Si", "Si", "Si", "Si", "O", "O", "O", "O", "O", "O", "O", "O", "O", "O", "O", "O", "O", "O", "O", "O", "Hf", "Hf", "Hf", "Hf", "Hf", "Hf", "Hf", "Hf", "O", "O", "O", "O", "O", "O", "O", "O", "O", "O", "O", "O", "O", "O", "O", "O", "Si", "Si", "Si", "Si", "Si", "Si", "Si", "Si", "O", "O", "O", "O", "O", "O", "O", "O", "O", "O", "O", "O", "O", "O", "O", "O", "Hf", "Hf", "Hf", "Hf", "Cd", "Cd", "Cd", "Cd", "Cd", "Cd", "Cd", "Cd", "Cd", "Cd", "Cd", "Cd", "Cd", "Cd", "Cd", "Cd", "Cd", "Cd", "Cd", "Cd", "Cd", "Cd", "Cd", "Cd", "Cd", "Cd", "Cd", "Cd", "Cd", "Cd", "Cd", "Cd", "Cd", "Cd", "Cd", "Cd", "Cd", "Cd", "Cd", "Cd", "Cd", "Cd", "Cd", "Cd", "Cd", "Cd", "Cd", "Cd", "Cd", "Cd", "Cd", "Cd", "Cd", "Cd", "Cd", "Cd"], "positions_angstrom": [[-4.731, 1.461, 5.626], [-6.343, 6.739, 5.626], [-10.25, 1.461, 5.626], [-0.824, 6.739, 5.626], [-3.746, 3.197, 5.501], [-5.358, 8.475, 5.501], [-9.265, 3.197, 5.501], [0.16, 8.475, 5.501], [-2.197, 5.29, 5.5], [-6.104, 0.012, 5.5], [-7.715, 5.29, 5.5], [-0.586, 0.012, 5.5], [-0.836, 2.662, 5.895], [-2.447, 7.94, 5.895], [-6.354, 2.662, 5.895], [-7.966, 7.94, 5.895], [-3.176, 0.309, 6.289], [-4.787, 5.587, 6.289], [-8.694, 0.309, 6.289], [0.731, 5.587, 6.289], [-3.445, 4.594, 6.246], [-5.057, 9.872, 6.246], [-8.964, 4.594, 6.246], [0.462, 9.872, 6.246], [-6.298, 2.62, 7.476], [-7.91, 7.898, 7.476], [-0.78, 2.62, 7.476], [-2.392, 7.898, 7.476], [-4.963, 1.631, 7.64], [-6.574, 6.909, 7.64], [-10.481, 1.631, 7.64], [-1.056, 6.909, 7.64], [-3.328, 4.507, 7.919], [-4.939, 9.785, 7.919], [-8.846, 4.507, 7.919], [0.579, 9.785, 7.919], [-2.049, 2.039, 8.279], [-3.66, 7.317, 8.279], [-7.567, 2.039, 8.279], [-9.179, 7.317, 8.279], [-6.113, 4.003, 8.279], [-7.724, 9.281, 8.279], [-0.594, 4.003, 8.279], [-2.206, 9.281, 8.279], [-3.455, 0.515, 8.593], [-5.066, 5.793, 8.593], [-8.973, 0.515, 8.593], [0.452, 5.793, 8.593], [-2.363, 3.792, 9.654], [-3.976, 9.072, 9.65], [-7.886, 3.794, 9.653], [1.544, 9.066, 9.658], [-5.217, 0.304, 10.007], [-6.825, 5.58, 10.009], [-10.738, 0.299, 10.022], [-1.31, 5.577, 10.028], [-3.761, 2.26, 10.017], [-5.37, 7.535, 10.024], [-9.28, 2.252, 10.02], [0.148, 7.528, 10.014], [-4.07, 5.051, 10.309], [-5.682, 10.335, 10.302], [-9.598, 5.046, 10.293], [-0.19, 10.304, 10.307], [-0.869, 2.69, 10.672], [-2.478, 7.974, 10.663], [-6.393, 2.693, 10.663], [-7.996, 7.972, 10.67], [-5.079, 1.716, 10.787], [-6.687, 6.989, 10.798], [-10.591, 1.711, 10.805], [-1.166, 6.996, 10.795], [-3.979, 4.981, 11.958], [-5.584, 10.259, 11.95], [-9.497, 4.979, 11.941], [-0.064, 10.248, 11.954], [-2.659, 4.008, 12.019], [-4.251, 9.299, 11.989], [-8.171, 4.006, 11.97], [1.253, 9.269, 11.981], [-5.021, 1.658, 12.393], [-6.625, 6.921, 12.404], [-10.522, 1.664, 12.414], [-1.101, 6.969, 12.407], [-5.281, 4.357, 12.677], [-6.865, 9.612, 12.669], [0.247, 4.352, 12.666], [-1.343, 9.633, 12.746], [-2.146, 1.132, 12.63], [-3.77, 6.404, 12.683], [-7.679, 1.129, 12.678], [-9.286, 6.417, 12.633], [-1.144, 2.885, 12.795], [-2.779, 8.15, 12.793], [-6.673, 2.883, 12.789], [-8.263, 8.169, 12.805], [-6.18, 17.275, 15.726], [-7.22, 11.632, 14.468], [-9.288, 9.715, 15.539], [-11.088, 6.415, 14.407], [-8.287, 14.36, 15.632], [-10.495, 12.515, 15.742], [-12.815, 11.314, 14.363], [-14.315, 8.425, 15.752], [-11.304, 16.023, 15.57], [-13.347, 13.89, 15.644], [-15.415, 11.3, 15.68], [-6.282, 8.868, 15.62], [-14.523, 16.635, 14.452], [-5.35, 14.306, 15.62], [-8.123, 8.5, 18.225], [-6.944, 13.747, 18.202], [-9.017, 11.478, 18.175], [-11.134, 9.298, 17.843], [-7.933, 16.819, 18.117], [-9.94, 14.55, 18.176], [-12.051, 12.299, 18.23], [-14.039, 10.072, 18.193], [-10.809, 17.618, 18.144], [-12.9, 15.374, 18.161], [-15.001, 13.066, 18.166], [-6.086, 10.771, 18.112], [-16.132, 7.735, 18.169], [-4.84, 16.043, 18.138], [-6.202, 17.308, 20.761], [-7.35, 12.03, 20.761], [-9.419, 9.768, 20.761], [-11.487, 7.506, 20.761], [-8.271, 15.046, 20.761], [-10.34, 12.784, 20.761], [-12.408, 10.522, 20.761], [-14.477, 8.26, 20.761], [-11.26, 15.8, 20.761], [-13.329, 13.538, 20.761], [-15.398, 11.276, 20.761], [-6.429, 9.014, 20.761], [-14.25, 16.554, 20.761], [-5.282, 14.292, 20.761], [-8.115, 8.511, 23.546], [-6.968, 13.789, 23.546], [-9.036, 11.527, 23.546], [-11.105, 9.265, 23.546], [-7.888, 16.805, 23.546], [-9.957, 14.543, 23.546], [-12.026, 12.281, 23.546], [-14.094, 10.019, 23.546], [-10.878, 17.559, 23.546], [-12.946, 15.297, 23.546], [-15.015, 13.035, 23.546], [-6.047, 10.773, 23.546], [-16.163, 7.757, 23.546], [-4.899, 16.051, 23.546]]}, "notes_on_the_results": {"warnings": ["To fit the cell, the film's area is enlarged by over 5%. The metal's surface energy is that strained film's. The comparison with measurements used unstrained ones, so it doesn't test this one.", "The work to part, the contact angle and any cap on the work of adhesion are the strained film's too. A thick film or a drop would shed the strain, and its values would need a less strained cell."]}, "run_times": ["search of a film's placings with PET-MAD (152 atoms): 229 s on 16 vCPUs (AMD EPYC).", "r²SCAN+rVV10 relaxation of a slab, 5 runs (56 to 152 atoms): 77 to 1,074 s each on 16 vCPUs (AMD EPYC).", "r²SCAN+rVV10 levels of a slab (152 atoms): 203 s on 16 vCPUs (AMD EPYC).", "r²SCAN+rVV10 relaxation of a metal's crystal and slab, 4 runs (2 to 8 atoms): 20 to 87 s each on 16 vCPUs (AMD EPYC, Intel Xeon)."]}